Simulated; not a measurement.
{"formula": "TiCoSi", "space_group": "P-62m", "property": "altermagnetism and spin splitting", "method": {"name": "r²SCAN", "program": "dft", "known_error": "Its classing of a given order agreed with a second analysis for all 137 antiferromagnets in our tests, and r²SCAN overstated the largest splitting by 40% in the one metal that we set against photoemission (Yang et al., arXiv:2405.12575)."}, "notes": ["The remaining notes are on the crystal's structure and ground state.", "A crystal with this formula and space group has been made, but this one began from another, predicted structure, and needn't have the same arrangement of atoms.", "r²SCAN puts the magnetic metals Cr, Fe and Co too low in energy beside many of their compounds, so one that has been made can seem unstable, most of all where that element is among its competing phases.", "r²SCAN can give a metal moments that are too large, or that the real one lacks, and can choose the wrong order."], "caution": "The crystal's structure or ground state is in some doubt; see the notes after the results.", "values": {"is_altermagnet": true, "largest_spin_moment_within_a_sphere_μB": 0.99, "wave_type": "i", "mean_splitting_in_the_top_1_eV_of_filled_states_eV": 0.005, "mean_splitting_in_the_bottom_1_eV_of_empty_states_eV": 0.008, "largest_splitting_in_those_filled_states_eV": 0.058, "largest_spin_polarisation_of_a_current_percent": 0, "is_clearly_below_other_sorts_of_order": null, "best_other_order_less_best_altermagnet_meV_per_magnetic_atom": 8.8}, "structure": {"cell": {"a": 6.478, "c": 3.174}, "sites": [["Ti", "3f", 0.3894, 0, 0], ["Co", "1a", 0, 0, 0], ["Co", "2d", "1/3", "2/3", 0.5], ["Si", "3g", 0.7342, 0, 0.5]], "relaxed_in": "r²SCAN", "starting_structure": "a calculated one from the Open Quantum Materials Database"}, "ground_state": {"method": "r²SCAN", "program": "dft", "energy_above_hull_meV_per_atom": 115, "magnetic_order": "antiferromagnetic"}, "notes_on_the_results": {"notes": ["In the calculated order, spins are parallel out to 3.17 Å, and opposed in all of the Co2–Co2 pairs at 3.74 Å and in all at 4.91 Å. An element's sites are numbered as they come in the structure. The real crystal's pattern can be another.", "It is an altermagnet, of i-wave type. No translation or inversion takes one spin's atoms to the other's, but a twofold rotation does. So the two spins' bands are split, with a sign that changes across six surfaces through Γ. Of the orders that were searched, the best that isn't an altermagnet lies 8.8 meV per magnetic atom higher. That compares the best order of each sort on the structure and k-points of the search's rougher runs, and so leaves out what each gains by relaxing. An order that alternates from cell to cell is no altermagnet. For each of the 3 distinct ways to double the cell, the one that is most like this order was also run, with no atom moved from this order's own relaxed structure. The lowest of those, which alternates across the (100) planes, lies 17 meV per magnetic atom higher. The energy that is given for the best other order counts the lowest of the doubled cells too.", "The splittings leave out spin–orbit coupling, and are between each band and the same band of the other spin at its k-point. A mean splitting is over a mesh of 1,009 k-points that is skewed to keep off the planes where symmetry allows no splitting. The largest splitting found in the top 1 eV of the filled states is 0.058 eV, between −1.00 and −0.94 eV from the Fermi level, at a point near k = (0.2, 0.1, 0.24). Bands are paired in order of energy, which understates a splitting where they cross. By its symmetry, a current is unpolarised in every direction. Here k is in the reciprocal axes of the conventional cell.", "The remaining notes are on the crystal's structure and ground state.", "The crystal lies 115 meV per atom above another structure of this formula, one from the Materials Project in space group Pnma."]}, "run_times": {"this_property": ["r²SCAN single point with band energies (9 atoms, 1,024 k-points, bands at 504 k-points, spin-polarised): 54 s on 16 vCPUs (Intel Xeon).", "r²SCAN single point, 3 runs (spin-polarised): from 62 s (9 atoms, 432 k-points) to 3.7 min (18 atoms, 6×6×6 k-mesh) on 4 vCPUs (Intel Xeon), summing to 7.2 min.", "r²SCAN single point, 3 runs (18 atoms, 216 k-points, spin-polarised): 30 s each on 16 vCPUs (AMD EPYC), summing to 90 s.", "Together these used 67 vCPU-minutes."]}}